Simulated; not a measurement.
{"formula": "ZrPd6Cu", "space_group": "P4/mmm", "property": "Bader charges", "method": {"name": "r²SCAN, with Bader's analysis of the density", "program": "our DFT code", "known_error": "In our tests on over 100 crystals, our DFT code's and VASP's mean charges of an element differed by 0.01 e in the median, and by about 0.3 e at most, in perchlorates, where our DFT code's match a calculation with all the electrons."}, "notes": ["A Bader charge is not an oxidation state: in a salt it's usually smaller, and in an alloy it also counts how the atoms share the space.", "Our own script averages the atoms' charges, and gives any maximum of the density on a bond between two like atoms of a non-metal or metalloid to those atoms.", "Electrons between the atoms, as in an electride, count as an atom's unless the density has a maximum there."], "structure": {"cell": {"a": 5.558, "c": 3.922}, "sites": [["Zr", "1a", 0, 0, 0], ["Pd", "2f", 0, 0.5, 0], ["Pd", "4k", 0.2544, 0.2544, 0.5], ["Cu", "1c", 0.5, 0.5, 0]], "relaxed_in": "r²SCAN", "starting_structure": "a calculated one from the Alexandria database"}, "values": {"mean_charges_e": {"Zr": 1.83, "Pd": -0.35, "Cu": 0.28}, "mean_basin_volumes_Å3": {"Zr": 12.1, "Pd": 16.2, "Cu": 11.8}}, "ground_state": {"method": "r²SCAN", "program": "our DFT code", "energy_above_hull_meV_per_atom": 21, "magnetic_order": "none"}, "run_times": {"this_property": ["Our DFT code, r²SCAN single point with Bader charges (8 atoms, 784 k-points): 26 s on 4 vCPUs (AMD EPYC)."]}}